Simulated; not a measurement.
{"formula": "Pb5ZrTi4O15", "space_group": "Cmm2", "property": "point defect", "of": {"defect": "Nb on Ti's site", "site": ["Ti", "4e", 0, 0.1025, 0.4478]}, "method": {"name": "r²SCAN supercell at one k-point, searched from several starting structures in PBEsol, relaxed in VASP, given its energies by single points in our DFT code, corrected for its size, and set against HSE06's band edges", "program": "VASP 6.6.1 for the supercells' structures, with our DFT code for their energies, our DFT code for the band edges and the permittivity, and pydefect 0.10.1 for the correction", "known_error": "Twenty donors' levels were 0.15 eV from measured ones on average, but the seven deeper than 0.1 eV were 0.4 off and the worst 1.4; formation energies were 0.5 eV off for Schottky and Frenkel pairs, nearly all in halides, and a like calculation of neutral oxygen vacancies was 0.8 eV off. All those tests but the oxygen vacancies' had VASP's energies for the supercells, and not our DFT code's. The cells weren't relaxed again in our DFT code, which would usually change the energies only slightly."}, "notes": ["Charges from +1 to −1 were calculated, in a supercell of 100 atoms whose images lie 10.4 Å apart. There, at one mean-value k-point, away from Γ, VASP relaxed eleven defect structures with PBEsol, and then, with r²SCAN, the best at each charge that the defect held. A relaxation stops, often at its first step in the second functional, once it is predicted to gain under 4 meV more in the first or 8 meV in the second, and that gain is counted. One that runs out of steps may have up to 50 meV left. The size correction (after Kumagai and Oba) uses a static permittivity of 19 to 84 by axis. Of two sites it is on the one that is lowest at a charge of +1, by 0.01 eV in PBEsol. Its other charges were started only there, and on another site its levels may differ.", "Only the nearest neighbours are listed, so longer bonds may be left out. In such a compound of Pb and Ti, HSE06's gap may be too wide as well as too narrow, and the levels' depths err with it. The edges' error also passes into the formation energies of charged states, and of those with a shallow or localised carrier.", "The remaining notes are on the crystal's structure and ground state.", "The gap in r²SCAN is typically 20 to 30% too narrow, by our tests."], "caution": "Some of these results are doubtful; see the notes after them.", "values": {"host_band_gap_eV": 3.21, "stable_charges": [1, 0], "further_charges_may_be_stable": true, "transition_levels": [{"charges": "+1/0", "above_valence_band_eV": null, "below_conduction_band_eV": null}], "formation_energy_with_fermi_level_at_valence_band_top_eV": {"+1": -1.82, "0": null}, "formation_energy_with_fermi_level_in_mid_gap_eV": -0.22, "growth_for_these_energies": {"favours_the_defect": "most", "chemical_potentials_from_elements_at_0_K_eV": {"Nb": -4.46, "Ti": -5.23}, "in_equilibrium_with": ["the phases into which the crystal would decompose, in its place", "elemental Pb", "solid PbO from the Materials Project", "solid PbTiO₃ from the Materials Project", "solid Pb₁₄Nb₁₀O₃₉ from the Materials Project"]}, "unpaired_electrons": {"+1": 0, "0": 1}}, "structure": {"cell": {"a": 5.526, "b": 27.645, "c": 4.381}, "sites": [["Pb", "2a", 0, 0, 0], ["Pb", "4e", 0, 0.2004, -0.0056], ["Pb", "4e", 0, 0.3974, 0.9962], ["Zr", "2b", 0, 0.5, 0.4433], ["Ti", "4e", 0, 0.1025, 0.4478], ["Ti", "4e", 0, 0.2991, 0.4461], ["O", "2b", 0, 0.5, 0.8924], ["O", "4c", 0.25, 0.25, 0.3507], ["O", "4e", 0, 0.103, 0.8459], ["O", "4e", 0, 0.2997, 0.8443], ["O", "8f", 0.2403, 0.0529, 0.3517], ["O", "8f", 0.2484, 0.3485, 0.3477]], "relaxed_in": "r²SCAN", "starting_structure": "a calculated one from the Materials Project"}, "ground_state": {"method": "r²SCAN", "program": "our DFT code", "energy_above_hull_meV_per_atom": 10, "magnetic_order": "none"}, "notes_on_the_results": {"notes": ["Aligned by the mean electrostatic potential, HSE06's valence-band top lies 0.38 eV below r²SCAN's, and its conduction-band bottom 0.53 eV above r²SCAN's, whose gap is 2.29 eV with the supercell's settings. These values leave out spin–orbit coupling, which narrows the ground state's gap by 0.03 eV. Unless it is said below, a deep level stays put while those edges move, so its depth changes by that edge's shift.", "The formation energies and levels are from single points in our DFT code with r²SCAN, at the same k-point, on the structures that VASP relaxed: the perfect cell's and the defect's at a charge of +1, and also as the trapped electron distorts it. The elements' energies are our DFT code's too, as the chemical potentials are. The structures, the spins and the orbitals that decide which states count are VASP's. So are r²SCAN's own gap and band edges above.", "It isn't known whether the defect can turn negative.", "At a charge of +1, it has 5 O at 1.84 to 2.00 Å, where Ti had 5 O at 1.74 to 1.99 Å. At a charge of 0 the defect has the localised electron. 42% of its orbital is on one Ti, with 11% on one Nb and 27% in all on three more Ti, up to 5.5 Å away. The first Ti's 6 bonds to O, of 1.76 to 2.61 Å, change by between −0.01 and +0.04 Å.", "These energies put the crystal 10 meV per atom above its competing phases of other formulas, which is within the functional's error, so it is taken as level with them, which narrows the chemical potentials' range or fixes them.", "Where Nb has a partly filled d or f shell, its levels are less sure, since r²SCAN misplaces such a shell. At a charge of −1 the extra electrons spread widely from each of the search's usual starting structures that settled in PBEsol, whose conduction band lies too low. So four distorted starting structures were relaxed again at a k-point where that band lies 0.21 eV higher. None gave a settled structure with those electrons localised in the gap. A DX centre isn't ruled out.", "These further numbers aren't settled. The distortion that traps the electron costs 0.34 eV, so that its light would peak at 2.79 eV.", "At a charge of 0 the electron is loosely trapped. In our tests such ones came out up to 1.1 eV deeper than in HSE06, so that charge's energy and levels aren't settled.", "These numbers aren't settled, and are only for information. With the Fermi level at the valence-band top, the formation energy came out at 1.31 eV at a charge of 0. A localised carrier's energy is from an orbital of the distorted cell without it, and moves with its band edge from r²SCAN to HSE06. Counted from the valence-band top, the runs put the level (+1/0) at 3.13 eV.", "O₂ is taken as no richer than at 1000 K and 1 bar, and all else is at 0 K. With the Fermi level less than 1.82 eV above the valence-band top its energy is below zero, so it would form until it had pushed the Fermi level back."]}, "run_times": {"this_property": ["Our DFT code, r²SCAN single point (25 atoms, 30 k-points): 22 s on 4 vCPUs (AMD EPYC).", "Our DFT code, HSE06 single point with band energies (25 atoms, 30 k-points, bands at 4 k-points): 4.1 min on 16 vCPUs (AMD EPYC).", "Our DFT code, r²SCAN single point with band energies (25 atoms, 72 k-points, bands at 4 k-points): 44 s on 4 vCPUs (AMD EPYC).", "Our DFT code, r²SCAN DFPT Γ-point phonons, permittivity and Born charges with their ground state (25 atoms, 30 k-points, further k-points of its own for the field's response): 2.4 min on 16 vCPUs (AMD EPYC).", "Our DFT code, r²SCAN DFPT Γ-point phonons with their ground state (25 atoms, 100 k-points): 3.1 min on 16 vCPUs (AMD EPYC).", "pydefect, finite-size charge corrections, 19 runs: 2 to 6 s each on 4 vCPUs, summing to 60 s.", "Our DFT code, r²SCAN single point, 3 runs (100 atoms, 1 k-point): from 70 s to 2.5 min (charged cell) on 4 vCPUs (Intel Xeon), summing to 5.3 min.", "Our DFT code, r²SCAN single point with band energies (25 atoms, 72 k-points, bands at 14 k-points): 1.7 min on 4 vCPUs (Intel Xeon).", "Its runs, timed or not, include those on the perfect crystal, and any on an element, but not those behind its hull of competing phases."]}}